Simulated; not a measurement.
{"formula": "GeSi3O8", "space_group": "P3_221", "property": "point defect", "of": {"defect": "Si on Ge's site"}, "method": {"name": "DD-RSH-CAM supercell at one k-point, with the atoms held where r²SCAN left them after a search in PBEsol, and corrected for its size", "program": "VASP 6.6.1, with our DFT code for the band gap and the permittivities, and pydefect 0.10.1 for the correction", "known_error": "This sort of defect wasn't checked systematically, but donors' levels deeper than 0.1 eV were 0.4 eV from measured ones on average, and anion vacancies' 0.2 eV."}, "notes": ["Charges from +2 to −2 were calculated, in a supercell of 72 atoms whose images lie 9.9 Å apart. There, at one mean-value k-point, away from Γ, VASP relaxed twelve defect structures with PBEsol, and then, with r²SCAN, the best at each charge that the defect held. A relaxation stops, often at its first step in the second functional, once it is predicted to gain under 4 meV more in the first or 8 meV in the second, and that gain is counted. One that runs out of steps may have up to 50 meV left. The size correction (after Kumagai and Oba) uses a static permittivity of 4.7 to 5.0 by axis.", "VASP then ran DD-RSH-CAM on four of the defect's structures and on the perfect cell, with the atoms held. Those are the states that were stable in r²SCAN or might become so, and the hybrid hasn't tested any other charge. The valence-band top is the perfect cell's highest level, moved by r²SCAN's step from its k-point to the true top, and the gap of 10.0 eV is DD-RSH-CAM's by our DFT code. DD-RSH-CAM's share of exact exchange falls from 100% at short range to 40% at long range, which is the inverse of the crystal's electronic permittivity, and is half way between at 0.3 Å.", "An electron that might trap itself beside it wasn't sought. Only the nearest neighbours are listed, so longer bonds may be left out.", "In our tests on nine oxides of Zn, Cd or main-group metals, DD-RSH-CAM's gap was always wider than the measured one, by 0.7 eV on average. So this gap may be too wide, and levels may lie nearer one edge or both than is given.", "The remaining notes are on the crystal's structure and ground state.", "The gap in r²SCAN is typically 20 to 30% too narrow, by our tests."], "caution": "Some of these results are doubtful; see the notes after them.", "structure": {"cell": {"a": 9.877, "c": 5.465}, "sites": [["Ge", "3a", 0.2359, 0, "2/3"], ["Si", "3a", 0.7296, 0, "2/3"], ["Si", "6c", 0.232, 0.5026, 0.6811], ["O", "6c", 0.0582, 0.8527, 0.5585], ["O", "6c", 0.0658, 0.3701, 0.5717], ["O", "6c", 0.1408, 0.7072, 0.2306], ["O", "6c", 0.2095, 0.6407, 0.7957]], "relaxed_in": "r²SCAN", "starting_structure": "an ordered model of a disordered alloy, made by putting other elements into a structure from the Materials Project or the Crystallography Open Database and relaxing it with the learned potential PET-OMat"}, "values": {"host_band_gap_eV": 9.96, "stable_charges": null, "transition_levels": [{"charges": "+1/0", "above_valence_band_eV": null, "below_conduction_band_eV": null}, {"charges": "0/-2", "above_valence_band_eV": null, "below_conduction_band_eV": null}]}, "ground_state": {"method": "r²SCAN", "program": "our DFT code", "energy_above_hull_meV_per_atom": 22, "magnetic_order": "none"}, "notes_on_the_results": {"notes": ["The study in r²SCAN has these doubts. At a charge of −2, but for the move of the conduction-band bottom to HSE06's, electrons are bound hardly more deeply than in the perfect crystal, if at all, and may lie on the host. So that charge isn't counted. A hole traps itself beside it by 0.76 eV, and in the perfect crystal by 0.75 eV, so the defect hardly binds it, and the energy and levels at a charge of +1 aren't counted. Whether a charge more negative than 0 is stable isn't known, since that turns on an energy that this method can't give. The hybrid ran only on its structures, so a level beside a charge of +1 and −2 isn't settled here either.", "As the Fermi level rises through the gap, the defect's charge seems to go from +1 to 0, then −2. (+1/0) isn't settled, and came out 1.53 eV above the valence-band top and 8.44 eV below the conduction-band bottom. (0/−2) isn't settled, and came out 8.85 eV above the valence-band top and 1.12 eV below the conduction-band bottom. It takes more than one electron at once (negative U), and there the charge −1 lies 0.43 eV higher.", "Counting from the valence-band top, the study from r²SCAN's energies, in HSE06's gap of 7.0 eV, has (+1/0) at 0.76 eV; (0/−2) at 6.33 eV. That puts (+1/0) 6.21 eV and (0/−2) 0.64 eV below HSE06's conduction-band bottom. That study's energy at a charge of +1 isn't plain r²SCAN's, whose self-interaction tends to spread a carrier. The trapped hole's energy is taken from its orbital, as calculated in the same structure without that carrier. Not all of that study's levels are settled.", "At a charge of 0, it has 4 O at 1.62 Å, where Ge had 4 O at 1.73 Å. At a charge of +1, with one unpaired electron and 81% of the atoms' spin on one O, it has 4 O at 1.59 to 1.72 Å, where Ge had 4 O at 1.73 Å. At a charge of −2, it has 4 O at 1.59 to 1.62 Å, where Ge had 4 O at 1.73 Å, and 2 O atoms have moved 0.7 to 0.8 Å off their sites.", "At a charge of +1, DD-RSH-CAM leaves a force of 1.7 eV/Å, net of any in the perfect cell, on an atom, so that state might gain up to some tenths of an eV by relaxing. With self-interaction taken out, the study in r²SCAN traps a hole 0.76 eV from the valence-band top, at a charge of +1. Methods can differ by half an eV or more on such a carrier, even on one structure."]}, "run_times": {"this_property": ["Our DFT code, r²SCAN DFPT permittivity and Born charges with their ground state (36 atoms, 36 k-points, 36-point k-mesh for the density and further k-points of its own for the field's response): 36 s on 16 vCPUs (AMD EPYC).", "Our DFT code, RPA@r²SCAN dielectric matrix at one q-point with its ground state (36 atoms, 2 k-points, 1,926 empty bands, 150 eV screening cutoff): 79 s on 16 vCPUs (AMD EPYC).", "Our DFT code, DD-RSH-CAM single point (36 atoms, 16 k-points): 77 s on 16 vCPUs (AMD EPYC).", "Our DFT code, DD-RSH-CAM's screened stand-in single point with band energies (36 atoms, 16 k-points, bands at 1 k-point): 88 s on 16 vCPUs (AMD EPYC).", "Our DFT code, r²SCAN single point (36 atoms, 36 k-points): 25 s on 4 vCPUs (AMD EPYC).", "Our DFT code, HSE06 single point with band energies (36 atoms, 16 k-points, bands at 1 k-point): 73 s on 16 vCPUs (AMD EPYC).", "Our DFT code, r²SCAN single point with band energies (36 atoms, 45 k-points, bands at 4 k-points): 38 s on 4 vCPUs (AMD EPYC).", "Our DFT code, r²SCAN DFPT Γ-point phonons, permittivity and Born charges with their ground state (36 atoms, 36 k-points, 36-point k-mesh for the density and further k-points of its own for the field's response): 1.9 min on 16 vCPUs (AMD EPYC).", "pydefect, finite-size charge corrections, 21 runs: 2 to 5 s each on 4 vCPUs (AMD EPYC), summing to 61 s.", "Its runs, timed or not, include those on the perfect crystal, and the semilocal search for the defect's structures."]}}